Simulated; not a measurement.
{"formula": "Si", "space_group": "Cmcm", "property": "refractive index and optical absorption", "method": {"name": "r²SCAN by independent particles, moved to HSE06's gap, without excitons, local fields, phonons or spin–orbit coupling", "program": "dft", "known_error": "In our tests on 54 crystals with direct gaps over 1.2 eV, it missed the refractive index measured below the gap by 3% on average, while Abbe numbers were about a quarter too high, and absorption near the edge was often only half the measured."}, "notes": ["The onsets share the error of HSE06's gap. In our tests on 150 semiconductors to which it gave 1 to 4 eV, HSE06 missed the measured gap by 0.3 eV on average, and was up to about 1 eV too narrow in ionic ones.", "Coordinates of k are in the reciprocal axes of the conventional cell."], "caution": "Some of these results are doubtful; see the notes after them.", "values": {"refractive_index_at_long_wavelengths": 3.33, "electronic_permittivity": 11.1, "refractive_index_at_589_nm": 3.85, "refractive_index_at_589_nm_by_polarisation": {"along a": 3.77, "along b": 4.08, "along c": 3.69}, "birefringence_at_long_wavelengths": 0.276, "birefringence_at_589_nm": 0.39, "abbe_number": null, "onset_of_direct_absorption_at_1_per_μm_eV": 1.89, "onset_above_band_gap_eV": 0.86, "onset_of_direct_absorption_at_10_per_μm_eV": 2.83, "direct_absorption_at_589_nm_per_μm": 2.6, "efficiency_of_an_ideal_solar_cell_0.5_μm_thick_by_direct_absorption_percent": 12.7}, "measured": ["Measured on Si (Fd-3m): electronic permittivity 11.94 (300 K).", "Measured on Si (Fd-3m): electronic permittivity 12.", "Measured on Si (Fd-3m): electronic permittivity 11.8 (from refractive index extrapolated to long wavelength).", "Measured on Si (amorphous): refractive index 3.6 (at 1060 nm, 298 K).", "Measured on Si (Fd-3m): refractive index 3.5 (mid-infrared).", "Measured on Si (Fd-3m): refractive index 3.5 (typical value).", "Measured on Si (Fd-3m): refractive index 3.5 (at 1300 nm).", "Measured on Si (Fd-3m): refractive index 3.42 (mid-infrared).", "Measured on Si (Fd-3m): refractive index 3.4 (rounded)."], "structure": {"cell": {"a": 3.83, "b": 10.719, "c": 12.685}, "sites": [["Si", "8f", 0, 0.0287, 0.0906], ["Si", "8f", 0, 0.2427, 0.0549], ["Si", "8f", 0, 0.4287, 0.1573]], "relaxed_in": "r²SCAN", "starting_structure": "a calculated one from the Materials Project"}, "ground_state": {"method": "r²SCAN", "program": "dft", "energy_above_hull_meV_per_atom": 110, "magnetic_order": "none"}, "notes_on_the_results": {"notes": ["Every transition is moved up by 0.32 eV, which makes the least direct gap 1.09 eV, as in HSE06. The band gap in HSE06 is 1.03 eV, and without phonons nothing is absorbed between the two.", "The transition across r²SCAN's least direct gap, at the zone-boundary point k = (0, 1, 0), is forbidden or nearly so: its Kane energy 2|p|²/m is under 0.01 eV. The first transition at that point whose mean Kane energy is 1 eV or more lies 2.38 eV higher.", "Direct absorption that is under 1 per μm, but can still matter in a thick piece, begins at the least direct gap of 1.09 eV.", "Some polarisation reaches 1 per μm at 1.87 eV, and at 2.10 eV all of them do, a spread of 0.23 eV. By axis, it is first reached at 2.10 eV along a, 1.87 eV along b and 1.94 eV along c.", "Up to 8 eV, the mean ε₂, smoothed, has a peak of 30 at 4.1 eV.", "Light of 589 nm lies above the direct gap, so the index there is the real part of a complex one, which we haven't tested and which can change fast with the wavelength. The mean index rises by 0.3500 from 656 to 486 nm, for an Abbe number of 8.2, which doesn't count, since the crystal absorbs at or near those wavelengths.", "Sunlight (AM1.5G) offers 46.5 mA/cm² above the band gap of 1.03 eV, of which a film 500 nm thick on a mirror, with no reflection at its front, absorbs 19.2. With only the radiative loss of a perfect absorber with that gap, a film's efficiency would be 12.7%.", "The remaining notes are on the crystal's structure and ground state.", "Another structure of this formula, a measured one (COD 4104917) in space group Fd-3m, lies 110 meV per atom below the crystal.", "At its size, the gap in r²SCAN is typically 20 to 40% too narrow, by our tests, and can be under half the real one."]}, "run_times": {"this_property": ["HSE06 single point with band energies (12 atoms, 96 k-points, bands at 2 k-points): 2.1 min on 16 vCPUs (AMD EPYC).", "r²SCAN single point with independent-particle optics, 2 runs (12 atoms, 180 k-points): 8 s (1 k-point for the optics, 18 empty bands) and 82 s (50 empty bands) on 4 vCPUs (AMD EPYC).", "Together these used 39 vCPU-minutes."]}}